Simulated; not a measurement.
{"formula": "NbNiB2", "space_group": "Pnma", "property": "orbital make-up of the electronic states", "method": {"name": "r²SCAN, with Löwdin's projections of the states", "program": "our DFT code", "known_error": "In our tests on 61 crystals, our DFT code and VASP agreed within 0.05 eV on a centre and 1 point on a share nine times in ten, but another choice of orbitals often changes a share by 10 to 60% of itself, and typically moves a centre by 0.1 eV, or by 0.3 for an early metal's d and 0.7 for a metal's p."}, "notes": ["Our DFT code projects the states on free atoms' orbitals, made orthogonal by Löwdin's method, and our own script averages over energy, so counts and shares are approximate.", "A shell's centre is the mean energy of the middle 80% of its filled states, over all its element's atoms, and its marks are the means around their 10% and 90% points. Its count includes its share of the bonds, so a formally empty shell has one too.", "Energies are from the Fermi level, and states are counted down to −12 eV, or −17 for Nb 4d and B 2p. A shell may have gaps between its marks, so its centre is a mean and needn't be a level. Weight in a distant band can pull a mark far out, and the centre too.", "Densities of states are of both spins, and are converged to about 5%, except beside narrow peaks and in dips. Those at the Fermi level are averaged over about 0.1 eV, so beside a steep edge they take in its tail.", "The rest of the states lies in shells that aren't named, such as most elements' outer s, or in no orbital, as between the atoms. Most metals' empty p shells aren't projected on, so their neighbours' counts and shares take in part of that weight."], "structure": {"cell": {"a": 5.997, "b": 3.125, "c": 8.159}, "sites": [["Nb", "4c", 0.1321, 0.25, 0.1326], ["Ni", "4c", 0.4997, 0.25, 0.885], ["B", "4c", 0.1724, 0.25, 0.8314], ["B", "4c", 0.2391, 0.25, 0.4233]], "relaxed_in": "r²SCAN", "starting_structure": "a calculated one from the Materials Project"}, "values": {"filled_shells": {"Nb 4d": {"electrons_per_atom": 4.1, "centre_eV": -3.63, "lower_mark_eV": -8.2, "upper_mark_eV": -0.7}, "Ni 3d": {"electrons_per_atom": 8.7, "centre_eV": -2.72, "lower_mark_eV": -5.0, "upper_mark_eV": -1.0}, "B 2p": {"electrons_per_atom": 2.6, "centre_eV": -4.91, "lower_mark_eV": -9.1, "upper_mark_eV": -1.7}}, "states_at_the_fermi_level_per_eV_per_atom": 0.23, "mean_states_per_eV_per_atom_in_ranges_from_the_fermi_level": {"−1.5 to 0 eV": 0.56, "−0.3 to 0 eV": 0.35, "0 to 0.3 eV": 0.34, "0 to 1.5 eV": 0.31}, "shares_at_the_fermi_level_percent": {"Ni 3d": 42, "Nb 4d": 36, "B 2p": 19, "the rest": 3}, "states_at_the_fermi_level_per_eV_per_atom_of_its_element": {"Nb 4d": 0.34, "Ni 3d": 0.4, "B 2p": 0.088}}, "ground_state": {"method": "r²SCAN", "program": "our DFT code", "energy_above_hull_meV_per_atom": 0, "magnetic_order": "none"}, "notes_on_the_results": {"notes": ["Within 1.5 eV of the Fermi level the density of states, per eV and atom and averaged over about 0.1 eV, is highest (0.91) at −1.25 eV. Within 1.5 eV of the Fermi level it is lowest (0.17) at +0.90 eV."]}, "run_times": {"this_property": ["Our DFT code, r²SCAN single point with density of states (16 atoms, 330 k-points, 1,848-point k-mesh for the density of states): 29 s on 16 vCPUs (AMD EPYC)."]}}